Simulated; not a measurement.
{"formula": "MnRh4AuGa2", "space_group": "P4/mmm", "property": "Mössbauer parameters", "of": {"nucleus": "197Au"}, "method": {"name": "r²SCAN", "program": "dft", "known_error": "Those of linear gold(I) were 11 to 38% too small, and those of square-planar gold(III) up to 1.9 mm/s off, most of all where the measured one is near zero. These runs use the DFT code's usual PAW data, as the ground state did."}, "notes": ["The hyperfine field rests on the calculated magnetic order, leaves out its orbital and dipolar parts, which can be as large, and isn't given as a value. It has hardly been tested at this nucleus, and may be several times off.", "Spin–orbit coupling is left out, which can move the gradients at and beside Au. In our tests it moved some heavy elements' by next to nothing, and Bi's in Bi₂Se₃ by over half.", "The gradients are those of the magnetic state, whose order, uneven filling of the orbitals or slight distortion can give a site a gradient or an asymmetry that the structure's symmetry forbids.", "The remaining notes are on the crystal's structure and ground state.", "r²SCAN can give a metal moments that are too large, or that the real one lacks, and can choose the wrong order."], "caution": "The crystal's structure or ground state is in some doubt; see the notes after the results.", "values": {"sites": {"Au": {"isomer_shift_mm_per_s": null, "quadrupole_splitting_mm_per_s": -0.23, "Vzz_1e21_V_per_m2": -2.18, "asymmetry": 0, "Vzz_axis": "along c", "contact_hyperfine_field_T": null}}}, "structure": {"cell": {"a": 4.287, "c": 6.204}, "sites": [["Mn", "1a", 0, 0, 0], ["Rh", "4i", 0, 0.5, 0.2398], ["Au", "1d", 0.5, 0.5, 0.5], ["Ga", "1b", 0, 0, 0.5], ["Ga", "1c", 0.5, 0.5, 0]], "relaxed_in": "r²SCAN", "starting_structure": "a calculated one from the Open Quantum Materials Database"}, "ground_state": {"method": "r²SCAN", "program": "dft", "energy_above_hull_meV_per_atom": 102, "magnetic_order": "ferromagnetic", "kind_of_order_is_decided_in_this_method": false}, "notes_on_the_results": {"notes": ["The parameters are for atoms at rest. Velocities are for the γ ray of 77.3 keV. The splitting has the sign of eQVzz, for the ground level's tabulated quadrupole moment Q of +547 mb (Stone, IAEA, INDC(NDS)-0833, 2021).", "At Au the isomer shift comes out as +1.85 mm/s.", "At Au the calculation gives a contact hyperfine field of −43.2 T, counted as positive along the crystal's net spin moment.", "By Löwdin's projections in the DFT code, Au's d orbitals hold 9.58 electrons, and dxy + dx²−y² − (dxz + dyz)/2 − dz² is −0.03, with z along the axis of Vzz. These counts move charge from anions to cations, so they compare only between sites with like neighbours, and to about 0.03 electron. A positive imbalance makes Vzz more positive, but uneven p orbitals, which aren't counted, often outweigh it.", "The isomer shift is against a source in Pt, from the density at the nucleus by a straight line that is fitted to the measured shifts of 12 sites. It misses those by nearly a fifth of their range, so the shift isn't given as a value.", "The remaining notes are on the crystal's structure and ground state.", "The magnetic order is undecided, since the lowest states are too close to rank with confidence."]}, "run_times": {"this_property": ["r²SCAN single point with electric field gradients (8 atoms, 3,528 k-points, spin-polarised): 56 s on 16 vCPUs (Intel Xeon).", "r²SCAN single point with electric field gradients on a coarser k-mesh as a check (8 atoms, 1,620 k-points, spin-polarised): 2.9 min on 4 vCPUs (Intel Xeon).", "r²SCAN single point (8 atoms, 768 k-points, spin-polarised): 81 s on 4 vCPUs (AMD EPYC).", "Together these used 32 vCPU-minutes."]}}